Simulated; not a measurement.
{"formula": "Pt8Cu2Al", "space_group": "C2/m", "property": "plasma frequency and Fermi velocity", "method": {"name": "r²SCAN", "program": "The DFT code and BoltzTraP2 26.3.1", "known_error": "In our tests on 28 metals, its plasma frequencies missed the measured ones by 13% in the median and were mostly too high, most of all in the magnets Fe and FeSn, at 1.7 and 2.6 times the measured."}, "notes": ["BoltzTraP2 interpolated the bands from 7676 irreducible k-points. The sums over the Fermi surface are at 300 K, without spin–orbit coupling. The plasma frequency is Drude's, unscreened. All electrons are taken to have one mean free path λ, which isn't calculated. Correlations that make electrons heavier are left out."], "values": {"plasma_frequency_eV": 3.22, "rms_fermi_velocity_1e5_m_per_s": 2.9, "resistivity_times_mean_free_path_1e-16_ohm_m2": 16.2, "lowest_plasma_frequency_eV": 3.1, "highest_plasma_frequency_eV": 3.28, "resistivity_times_mean_free_path_along_best_axis_1e-16_ohm_m2": 13.7, "resistivity_times_mean_free_path_along_worst_axis_1e-16_ohm_m2": 19.4}, "structure": {"cell": {"a": 13.851, "b": 3.909, "c": 6.128, "beta": 105.8}, "sites": [["Pt", "4i", 0.0948, 0, 0.4461], ["Pt", "4i", 0.1805, 0, 0.9164], ["Pt", "4i", 0.3627, 0, 0.8134], ["Pt", "4i", 0.4524, 0, 0.2737], ["Cu", "4i", 0.2736, 0, 0.3656], ["Al", "2a", 0, 0, 0]], "relaxed_in": "r²SCAN", "starting_structure": "a calculated one from the Alexandria database"}, "ground_state": {"method": "r²SCAN", "program": "dft", "energy_above_hull_meV_per_atom": 46, "magnetic_order": "none"}, "notes_on_the_results": {"notes": ["The plasma frequency is 3.28 eV at 25° from the normal to the ab plane, 3.26 along b and 3.10 at 4° from [10−1], with a root mean square of 3.22. On their own k-mesh, these sums have 0.68 states per eV and atom at the Fermi level.", "The resistivity times λ is 13.7 × 10⁻¹⁶ Ω m² along b, 16.5 at 28° from [101] and 19.4 at 15° from [10−1], with a harmonic mean of 16.2."]}, "run_times": {"this_property": ["r²SCAN single point with band energies, 18 runs (11 atoms, 336 k-points): from 15 s (bands at 320 k-points) to 82 s (bands at 959 k-points) on 16 vCPUs, summing to 9.8 min.", "BoltzTraP2, band interpolation and Boltzmann transport, 4 runs (11 atoms, 8 bands): from 6 s (128 irreducible k-points) to 41 s (2,799 irreducible k-points) on 4 vCPUs (AMD EPYC), summing to 63 s.", "BoltzTraP2, band interpolation and Boltzmann transport (11 atoms, 8 bands, 7,676 irreducible k-points): 3.0 min on 32 vCPUs (AMD EPYC).", "Together these used 4.3 vCPU-hours."]}}